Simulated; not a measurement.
{"formula": "LaRuRhB2", "space_group": "F222", "property": "relaxed structure and formation energy", "method": {"name": "r²SCAN", "program": "dft", "known_error": "On alloys and other crystals with few anions or none in our tests, it missed measured formation enthalpies by 0.05 eV per atom and volumes by 1.5% on average. Its competing phases and elements may have used one too. Put on one zero, their energies agreed within 0.13 meV per atom in nine of ten, but about one magnetic run in fifty ended in another state."}, "notes": ["A learned potential took the relaxation's first steps, and DFT finished it. No distortion of lower symmetry was looked for, except any that an order of spins or orbitals brings, so the crystal may be unstable against one.", "The hull is built from a list of measured and predicted phases of these elements, in the same method. Most of those were relaxed by a learned potential and then loosely by DFT, which in a few left the potential's cell as it was.", "In our tests the cohesive energies of 22 transition metals missed by 0.4 eV per atom on average, and a compound carries its elements' errors in proportion.", "The states at the Fermi level are averaged over about 0.1 eV.", "A label such as La1 counts that element's sites, in the structure's order.", "Our list of phases has no other structure of this formula, so none was compared."], "structure": {"cell": {"a": 6.305, "b": 9.234, "c": 10.392}, "sites": [["La", "4a", 0, 0, 0], ["La", "4c", 0.25, 0.25, 0.25], ["Ru", "8g", 0, 0, 0.365], ["Rh", "8h", 0.25, 0.25, 0.6169], ["B", "8f", 0, 0.3299, 0], ["B", "8i", 0.25, 0.5679, 0.25]], "relaxed_in": "r²SCAN", "before_relaxation": {"source": "a guess, made by putting other elements into another crystal's structure, and relaxing or resizing it with learned potentials", "space_group": "F222", "cell": {"a": 6.317, "b": 9.289, "c": 10.206}, "sites": [["La", "4a", 0, 0, 0], ["La", "4c", 0.25, 0.25, 0.25], ["Ru", "8g", 0, 0, 0.3633], ["Rh", "8h", 0.25, 0.25, 0.6148], ["B", "8f", 0, 0.329, 0], ["B", "8i", 0.25, 0.5682, 0.25]]}}, "values": {"formation_energy_eV_per_atom": -0.716, "energy_above_hull_meV_per_atom": 0, "cohesive_energy_eV_per_atom": 6.33, "band_gap_eV": 0.0, "states_at_fermi_level_per_eV_per_atom": 0.25, "unenhanced_sommerfeld_coefficient_mJ_per_K2_per_mol_of_atoms": 0.58, "density_g_per_cm3": 8.0, "volume_Å3_per_atom": 15.13, "magnetic_order": "none", "dimensions_of_bonding": 3, "is_polar": false, "nearest_neighbours_Å": {"Ru–B": 2.08, "Rh–B": 2.12, "La–B": 2.94}, "neighbours": {"La1": "10 B (2 at 3.05, 4 at 3.10 and 4 at 3.52 Å), 4 Rh at 3.05 Å, 6 Ru (4 at 3.45 and 2 at 3.79 Å) and 4 La at 3.82 Å", "La2": "6 B (2 at 2.94 and 4 at 3.13 Å), 4 Ru at 3.04 Å, 6 Rh (4 at 3.44 and 2 at 3.81 Å) and 4 La at 3.82 Å [4 more B at 3.57 Å]", "Ru": "4 B (2 at 2.08 and 2 at 2.11 Å), 2 Rh at 2.80 Å, 1 Ru at 2.81 Å and 4 La (2 at 3.04 and 2 at 3.45 Å)", "Rh": "4 B (2 at 2.12 and 2 at 2.18 Å), 1 Rh at 2.77 Å, 2 Ru at 2.80 Å and 4 La (2 at 3.05 and 2 at 3.44 Å)", "B1": "2 Ru at 2.11 Å, 2 Rh at 2.12 Å and 5 La (1 at 3.05, 2 at 3.13 and 2 at 3.52 Å)", "B2": "2 Ru at 2.08 Å, 2 Rh at 2.18 Å and 3 La (1 at 2.94 and 2 at 3.10 Å)"}, "lowest_mixture_of_other_formulas": [{"formula": "La2Ru3RhB4", "space_group": "C2", "share_of_atoms": 0.667, "formation_energy_eV_per_atom": -0.665, "structure_is_from": "our own calculations"}, {"formula": "LaRh2B2", "space_group": "Fddd", "share_of_atoms": 0.333, "formation_energy_eV_per_atom": -0.759, "structure_is_from": "OQMD"}], "energy_above_that_mixture_meV_per_atom": -20}, "notes_on_the_results": {"notes": ["The formation energy is relative to double hcp La, hcp Ru, fcc Rh and α-rhombohedral B.", "The relaxed crystal is itself among the listed phases, one built by analogy with a form of LaOsRhB₂.", "No lower state came from starting with parallel spins.", "Its electrons could fill whole bands, but these overlap the next by at least 0.98 eV."]}, "run_times": {"relaxation_and_ground_state": ["The learned potential PET-MAD, first guess at the structure, which DFT may not use (10 atoms): 10 s on 4 vCPUs (AMD EPYC).", "r²SCAN single point, 5 runs (10 atoms): from 14 s (245 k-points, light settings) to 36 s (576 k-points) on 4 vCPUs (AMD EPYC), summing to 2.0 min.", "r²SCAN relaxation (10 atoms, 256 k-points, 6 steps): 18 s on 16 vCPUs (AMD EPYC).", "r²SCAN single point with band energies (10 atoms, 7×7×7 k-mesh, bands at 258 k-points): 18 s on 16 vCPUs (AMD EPYC).", "Together these used 18 vCPU-minutes."]}}